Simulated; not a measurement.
{"formula": "C6H5N5", "space_group": "P-1", "property": "Bader charges", "method": {"name": "r²SCAN+rVV10, with Bader's analysis of the density", "program": "our DFT code", "known_error": "In our tests on over 100 crystals, our DFT code's and VASP's mean charges of an element differed by 0.01 e in the median, and by about 0.3 e at most, in perchlorates, where our DFT code's match a calculation with all the electrons."}, "notes": ["Sites are numbered by element in the order of the structure's list, and are given only where an element's atoms differ by 0.05 e or more.", "A Bader charge is not an oxidation state: in a salt it's usually smaller, and in an alloy it also counts how the atoms share the space.", "Our own script averages the atoms' charges, and gives any maximum of the density on a bond between two like atoms of a non-metal or metalloid to those atoms.", "The remaining notes are on the crystal's structure and ground state.", "In a crystal of molecules, the gap in r²SCAN+rVV10 was typically 35 to 45% narrower than by G₀W₀ in our tests."], "caution": "The crystal's structure or ground state is in some doubt; see the notes after the results.", "structure": {"cell": {"a": 5.365, "b": 7.664, "c": 8.555, "alpha": 69.6, "beta": 82.17, "gamma": 66.66}, "sites": [["C", "2i", 0.004, 0.1853, 0.1386], ["C", "2i", 0.2565, 0.3351, 0.1659], ["C", "2i", 0.3255, 0.2428, 0.906], ["C", "2i", 0.349, 0.1466, 0.6823], ["C", "2i", 0.3858, 0.6796, 0.2969], ["C", "2i", 0.4601, 0.7688, 0.3891], ["H", "2i", 0.081, 0.8905, 0.9113], ["H", "2i", 0.2374, 0.6099, 0.3434], ["H", "2i", 0.2779, 0.0739, 0.6192], ["H", "2i", 0.369, 0.7735, 0.5095], ["H", "2i", 0.4038, 0.4052, 0.1394], ["N", "2i", 0.0621, 0.7762, 0.7212], ["N", "2i", 0.0985, 0.3199, 0.2965], ["N", "2i", 0.2047, 0.2527, 0.0613], ["N", "2i", 0.2408, 0.1504, 0.832], ["N", "2i", 0.4925, 0.673, 0.1474]], "relaxed_in": "r²SCAN+rVV10", "starting_structure": "a measured one from the Crystallography Open Database"}, "values": {"mean_charges_e": {"C": 0.8, "H": 0.15, "N": -1.1}, "charges_of_unlike_sites_e": {"C1": 1.04, "C2": 1.02, "C3": 1.63, "C4": 0.55, "C5": 0.55, "C6": -0.02, "H1": 0.19, "H2": 0.11, "H3": 0.11, "H4": 0.15, "H5": 0.19, "N1": -0.78, "N2": -0.77, "N3": -1.39, "N4": -1.29, "N5": -1.29}, "mean_basin_volumes_Å3": {"C": 8.7, "H": 5.5, "N": 14.3}}, "ground_state": {"method": "r²SCAN+rVV10", "program": "our DFT code", "energy_above_hull_meV_per_atom": 261, "magnetic_order": "none"}, "notes_on_the_results": {"notes": ["The remaining notes are on the crystal's structure and ground state.", "Its volume ends 8% smaller than in the measured structure from which it began. The calculation leaves out thermal and zero-point expansion.", "Learned potentials relaxed some other structures of this formula and put them higher, and DFT didn't calculate them, so one may still be lower."]}, "run_times": {"this_property": ["Our DFT code, r²SCAN+rVV10 single point with Bader charges (32 atoms, 140 k-points): 12 s on 16 vCPUs (AMD EPYC)."]}}